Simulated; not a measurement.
{"formula": "BaDy2CuO5", "space_group": "Pnma", "property": "altermagnetism and spin splitting", "method": {"name": "r²SCAN+U (U = 3 eV on Cu)", "program": "our DFT code", "known_error": "Its classing of a given order agreed with a second analysis for all 137 antiferromagnets in our tests, so it is as sure as the calculated order and structure."}, "notes": ["In the calculated order, spins are opposed in half of the Cu–Cu pairs at 5.05 Å and in all at 5.66 Å. The real crystal's pattern can be another.", "The class leaves out the moments of the 4f electrons that are held in the core, and so holds only while those have no order of their own.", "The remaining notes are on the crystal's structure and ground state.", "Dy is calculated as trivalent, with its 4f electrons held in the core, so their moment and levels are left out. Its PAW file is pslibrary's, regenerated with an added f projector that was set by agreement with VASP.", "In our tests on ten oxides and oxychlorides of divalent Cu, the gap in r²SCAN with a U missed measured ones by 0.4 eV on average, and was from 1.0 too narrow to 0.4 too wide.", "r²SCAN+U can choose the wrong magnetic order, or give one to a crystal that really has none."], "values": {"is_altermagnet_without_4f_moments": false, "largest_spin_moment_within_a_sphere_without_4f_moments_μB": 0.65, "best_other_order_less_best_altermagnet_meV_per_magnetic_atom": -2.2}, "structure": {"cell": {"a": 12.157, "b": 5.659, "c": 7.138}, "sites": [["Ba", "4c", 0.0952, 0.25, 0.0695], ["Dy", "4c", 0.2118, 0.25, 0.6155], ["Dy", "4c", 0.4259, 0.25, 0.8968], ["Cu", "4c", 0.3399, 0.25, 0.2858], ["O", "4c", 0.4, 0.25, 0.5813], ["O", "8d", 0.0676, 0.5067, 0.6642], ["O", "8d", 0.2276, 0.0044, 0.3557]], "relaxed_in": "r²SCAN+U (U = 3 eV on Cu)", "starting_structure": "a measured one from the Crystallography Open Database"}, "ground_state": {"method": "r²SCAN+U", "program": "our DFT code", "energy_above_hull_meV_per_atom": 0, "magnetic_order_without_4f_moments": "antiferromagnetic"}, "notes_on_the_results": {"notes": ["It isn't an altermagnet, since a translation takes one spin's atoms to the other's, which makes the two spins' bands the same at every k-point. Of the orders that were searched, the best altermagnet lies 2.2 meV per Cu higher. That compares the best order of each sort on the structure and k-points of the search's rougher runs, and so leaves out what each gains by relaxing."]}}